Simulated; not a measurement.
{"formula": "CoTiO3", "space_group": "R-3", "property": "effective masses", "method": {"name": "r²SCAN+U without spin–orbit coupling or phonons, as the bare bands' conductivity masses, averaged over each edge's carriers at 300 K", "program": "The DFT code and BoltzTraP2 26.3.1"}, "notes": ["A carrier's mass is the harmonic mean over directions.", "The distance to the next band is the least at one k-point, among the states within 0.1 eV of the edge.", "The moments are held in their order, which a real crystal may have lost at 300 K. Another order, even of nearly the same energy, can halve or double a heavy mass.", "These masses can depend strongly on the U, and with the same U two codes differed by a quarter in one of our tests. Real carriers in such a crystal may hop as small polarons, which are left out.", "The remaining notes are on the crystal's structure and ground state.", "In our tests on oxides, the gap in r²SCAN with a U missed measured ones by 0.5 eV on average, and was about as often too wide as too narrow.", "r²SCAN+U can choose the wrong magnetic order, or give one to a crystal that really has none."], "caution": "Some of these results are doubtful; see the notes after them.", "values": {"electron_mass_mₑ": 6.1, "electron_masses_by_direction_mₑ": {"in the ab plane": 5.3, "along c": 9.3}, "electron_density_of_states_mass_mₑ": 10, "effective_density_of_conduction_states_at_300_K_per_cm3": 8.5e+20, "distance_to_the_next_conduction_band_of_its_spin_eV": 0.01, "hole_mass_mₑ": 12, "hole_masses_by_direction_mₑ": {"in the ab plane": 9.6, "along c": 24}, "hole_density_of_states_mass_mₑ": 16, "effective_density_of_valence_states_at_300_K_per_cm3": 1.7e+21, "distance_to_the_next_valence_band_of_its_spin_eV": 0.0}, "structure": {"cell": {"a": 5.08, "c": 13.897}, "sites": [["Co", "6c", 0, 0, 0.1432], ["Ti", "6c", 0, 0, 0.3546], ["O", "18f", 0.0183, 0.3719, 0.9208]], "relaxed_in": "r²SCAN+U (U = 2.3 eV on Co and 1.4 eV on Ti)", "starting_structure": "a measured one from the Crystallography Open Database"}, "ground_state": {"method": "r²SCAN+U", "program": "dft", "energy_above_hull_meV_per_atom": 0, "magnetic_order": "antiferromagnetic"}, "notes_on_the_results": {"notes": ["The magnetic cell is twice as large as the crystal's primitive cell. That folds the bands, so the next band can be the same one, brought from another wavevector."], "on_the_method": {"known_error": "We have no test on magnets or on bands as narrow as its electrons' and holes', whose masses depend strongly on the functional and the U, and whose real carriers often hop as small polarons."}}, "run_times": {"this_property": ["r²SCAN+U single point with band energies, 4 runs (20 atoms, 256 k-points, spin-polarised): from 27 s (bands at 46 k-points) to 78 s (bands at 276 k-points) on 16 vCPUs, summing to 4.2 min.", "BoltzTraP2, band interpolation and Boltzmann transport (20 atoms, 22 bands, 286 irreducible k-points): 9 s on 4 vCPUs (Intel Xeon).", "Together these used 68 vCPU-minutes."]}}